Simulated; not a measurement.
{"material": "amorphous SiO₂/largely crystalline HfO₂ with an oxide layer of 50% Ca and 50% U", "family": "dipole layers between amorphous silica and largely crystalline hafnia", "design": {"dopant": "U", "codopant": "Ca", "share": 50}, "added_cations_1e14_per_cm2": {"Ca": 3.63, "U": 3.63}, "method": "Learned potentials made this structure. NEP89 quenched the two films, and PET-MAD relaxed them, and then, with every mass set to 25 u, melted the middle of the stack at 5000 K, held it at 3200 K for 4.5 ps, cooled it to 1400 K in 9 ps and then to 100 K, and relaxed it. r²SCAN at 500 eV (PAW, Γ point, dipole correction) then relaxed it for up to 12 steps, towards 0.12 eV/Å. Atoms tagged 0 stayed where the potentials put them, and those tagged 2 moved as one body. The undoped stacks' and crystalline oxides' values were calculated beforehand in the DFT code, with the same PAW files. A threshold shift is the vacuum step of a blank, which is the same stack with a layer of HfO₂, less this stack's.", "check_against_measurements": "This method missed its check: for six elements, differences between mean shifts were 0.32 V off, where 0.25 was allowed and predicting no change gives 0.44. That supports a large change's direction, and not its size. The other quantities are unchecked. No measured shift was compared for Ca. No measured shift was compared for U.", "limits": "There is no silicon channel, gate metal or fixed charge, and the layer was put at the interface by hand. The potentials have no explicit long-range electrostatics. PET-MAD's energies favour large dipoles more than r²SCAN's do, so it probably exaggerates differences between layers. The slab's free faces can set its gap. The melt's height is fixed by an assumed volume for each oxide, which the added thickness mostly repeats.", "note": "This is one small glass. Its step scatters from glass to glass by 0.6 to 1.2 V, depending on the layer, so only the mean of many is a prediction. A state's shares are as the DFT code divides it among the atoms, and another division would give other shares.", "zero_of_the_shifts": "The blank only adds HfO₂ to HfO₂, which should shift nothing, yet its vacuum step lies 0.26 ± 0.05 V from that of the stack with no layer, for an unknown cause. So the zero of these shifts is unsure by about that much, and those from the blank were mostly more negative than the measured ones.", "threshold_shift_of_all_cells_V": {"mean": -0.321, "standard_error": 0.074, "cells": 124, "mean_from_the_stack_with_no_layer": -0.041}, "r2SCAN": {"vacuum_step_hafnia_less_silica_eV": -1.832, "slab_gap_eV": 1.255, "highest_filled_state_shares": {"Si": 0.05, "O": 0.94, "Hf": 0.0, "Ca": 0.01, "U": 0.0}, "lowest_empty_state_shares": {"Si": 0.0, "O": 0.11, "Hf": 0.0, "Ca": 0.0, "U": 0.89}, "threshold_shift_V": 1.21, "largest_force_left_eV_per_angstrom": 0.252, "dopants": {"Ca": {"effective_coordination_number": 4.83, "oxygen_bond_angstrom": 2.353, "share_of_its_oxygens_on_Si": 0.67, "share_of_its_oxygens_on_Hf": 0.44}, "U": {"effective_coordination_number": 4.7, "oxygen_bond_angstrom": 2.032, "share_of_its_oxygens_on_Si": 0.12, "share_of_its_oxygens_on_Hf": 0.59}}, "Si_O_Si_bridges": 39, "oxygens_on_one_Si": 18, "O_O_bonds": 0}, "structure_from_the_learned_potentials": {"cell_angstrom": [10.5, 10.5, 30.0], "elements": "Si O O Si Si O O O O Si O O O Si O Si O Si O O O O Si O Si Si Si Si O O Si O O O Si Si Si Si O O O O Si O O O Si O O O O O O O O Si O O O O O O O O O Si O Si O Si O Si O O O Hf O O Hf O Hf Hf Hf O O Hf Hf O Hf O O O Hf O Hf O O O O O Hf Hf O O Hf O Hf O O O O O O Hf Hf O O Hf O O O O O Hf O Hf O O O Hf O Hf O O O Hf Hf O O Hf O O O O O Ca O O O O O Ca U O O O Ca O O O U O U O U O Ca O", "tags": "011110101110101011011100011100110011010010000101001111111101111000100001212211212121211222211211112122212211112111122122121122222212211212112121111111111111111111111111", "positions_angstrom": [[6.169, 8.598, 8.772], [7.642, 9.644, 11.87], [9.837, 3.2, 9.966], [8.486, 0.55, 11.825], [8.538, 5.903, 15.801], [3.147, 6.063, 7.012], [5.483, 3.927, 10.31], [7.966, 6.501, 6.269], [5.63, 8.358, 10.326], [7.427, 8.152, 17.233], [1.884, 1.082, 13.361], [3.481, 0.656, 8.432], [9.075, 1.641, 16.884], [1.668, 5.991, 7.703], [6.177, 7.762, 12.947], [1.436, 3.488, 6.403], [3.341, 7.26, 13.846], [3.086, 0.082, 13.737], [7.749, 8.847, 8.963], [3.287, 5.339, 11.198], [4.978, 1.315, 10.429], [1.873, 7.4, 11.616], [9.06, 3.06, 6.749], [9.16, 4.525, 7.393], [2.323, 1.757, 8.62], [10.129, 3.985, 11.37], [3.741, 4.62, 12.592], [1.953, 6.105, 10.699], [2.502, 4.258, 5.39], [5.231, 5.897, 5.612], [8.831, 7.862, 9.721], [8.897, 4.75, 12.016], [0.892, 1.212, 9.141], [1.892, 6.64, 9.182], [6.733, 8.337, 11.554], [0.399, 1.722, 13.428], [6.396, 6.218, 6.756], [2.28, 8.216, 12.932], [6.425, 4.864, 7.694], [9.197, 1.808, 7.782], [9.041, 4.529, 16.587], [5.918, 7.503, 7.612], [6.14, 3.351, 7.116], [2.119, 2.193, 7.067], [5.834, 2.175, 8.186], [2.992, 2.852, 9.652], [3.899, 4.96, 6.04], [0.756, 0.134, 17.201], [10.445, 3.09, 5.809], [4.702, 3.563, 6.367], [6.251, 1.132, 15.854], [3.956, 3.046, 12.188], [0.665, 5.216, 11.047], [0.363, 2.96, 12.385], [2.036, 8.265, 17.736], [4.374, 2.848, 10.577], [9.735, 0.656, 12.882], [8.976, 0.807, 10.292], [7.493, 2.953, 6.234], [3.134, 9.498, 12.515], [7.787, 7.184, 10.949], [10.008, 8.347, 10.611], [2.561, 4.814, 13.728], [9.209, 6.753, 8.6], [0.376, 6.528, 6.782], [5.028, 0.92, 8.851], [3.056, 9.838, 15.144], [9.854, 1.72, 9.265], [5.696, 10.062, 8.351], [9.309, 6.097, 7.152], [1.32, 4.409, 7.763], [2.754, 6.03, 14.79], [7.294, 10.13, 22.792], [2.178, 3.611, 20.95], [2.04, 2.395, 24.558], [5.544, 3.766, 23.082], [8.915, 6.266, 20.201], [2.019, 4.11, 16.917], [3.796, 6.35, 24.185], [2.303, 6.33, 20.806], [2.044, 3.765, 23.085], [0.786, 2.115, 16.878], [9.043, 9.017, 23.085], [2.081, 1.729, 18.794], [5.546, 5.205, 24.608], [0.565, 2.364, 20.409], [0.442, 7.197, 20.476], [7.292, 7.605, 22.601], [0.296, 6.352, 24.185], [0.291, 7.604, 22.6], [9.044, 7.646, 24.558], [5.562, 8.799, 21.018], [8.78, 9.91, 19.163], [5.546, 10.455, 24.608], [2.237, 6.312, 17.631], [1.896, 8.766, 20.861], [7.606, 3.831, 18.903], [9.137, 3.274, 20.955], [2.041, 7.645, 24.56], [7.105, 5.714, 15.055], [2.043, 9.016, 23.086], [7.296, 6.351, 24.184], [3.788, 7.604, 22.602], [10.467, 3.245, 18.615], [0.294, 1.102, 24.183], [0.294, 10.129, 22.794], [3.847, 5.0, 20.448], [4.536, 3.09, 14.921], [2.75, 1.721, 16.271], [10.436, 8.606, 19.129], [0.29, 2.353, 22.598], [3.827, 3.872, 18.828], [1.55, 6.507, 15.708], [9.3, 4.898, 18.635], [7.11, 7.38, 20.58], [9.044, 10.455, 24.608], [3.787, 2.353, 22.599], [5.581, 6.783, 14.593], [0.296, 4.881, 22.795], [2.045, 10.454, 24.609], [2.17, 0.91, 21.008], [5.541, 2.396, 24.554], [5.396, 6.312, 20.725], [3.813, 8.002, 20.369], [2.047, 5.203, 24.61], [3.794, 1.102, 24.183], [9.041, 2.396, 24.554], [3.794, 4.88, 22.795], [5.542, 7.646, 24.556], [9.044, 3.767, 23.082], [8.625, 8.912, 20.926], [7.295, 1.103, 24.181], [3.793, 10.129, 22.795], [6.994, 8.396, 18.803], [3.612, 9.819, 19.209], [5.543, 9.017, 23.084], [7.217, 2.576, 20.464], [7.289, 2.356, 22.598], [5.469, 3.652, 20.961], [1.505, 9.957, 18.949], [9.045, 5.205, 24.608], [7.655, 1.144, 19.122], [7.295, 4.882, 22.792], [3.823, 6.567, 18.85], [4.756, 1.592, 18.147], [4.456, 10.135, 16.809], [4.597, 0.757, 13.525], [8.18, 6.672, 17.274], [0.906, 8.436, 13.688], [6.017, 3.72, 16.963], [0.214, 2.182, 14.963], [9.901, 7.079, 12.545], [7.46, 2.505, 16.969], [8.556, 9.31, 17.138], [7.389, 3.078, 14.683], [5.568, 1.114, 20.73], [6.829, 5.112, 11.441], [4.029, 5.847, 15.815], [0.602, 5.966, 18.752], [10.324, 0.576, 19.808], [5.976, 2.114, 13.868], [7.361, 1.62, 12.36], [3.816, 1.488, 20.091], [9.459, 6.834, 14.922], [3.862, 3.201, 16.905], [5.15, 5.208, 13.152], [0.466, 8.672, 15.851], [6.176, 8.141, 16.176]]}, "structure_after_r2SCAN": {"cell_angstrom": [10.5, 10.5, 30.0], "elements": "Si O O Si Si O O O O Si O O O Si O Si O Si O O O O Si O Si Si Si Si O O Si O O O Si Si Si Si O O O O Si O O O Si O O O O O O O O Si O O O O O O O O O Si O Si O Si O Si O O O Hf O O Hf O Hf Hf Hf O O Hf Hf O Hf O O O Hf O Hf O O O O O Hf Hf O O Hf O Hf O O O O O O Hf Hf O O Hf O O O O O Hf O Hf O O O Hf O Hf O O O Hf Hf O O Hf O O O O O Ca O O O O O Ca U O O O Ca O O O U O U O U O Ca O", "tags": "011110101110101011011100011100110011010010000101001111111101111000100001212211212121211222211211112122212211112111122122121122222212211212112121111111111111111111111111", "positions_angstrom": [[6.169, 8.598, 8.772], [7.613, 9.563, 11.86], [9.634, 3.159, 9.969], [8.51, 0.428, 11.718], [8.357, 5.851, 15.66], [3.147, 6.063, 7.012], [5.521, 3.915, 10.399], [7.966, 6.501, 6.269], [5.59, 8.34, 10.294], [7.258, 8.141, 16.977], [1.962, 0.956, 13.121], [3.481, 0.656, 8.432], [8.952, 1.628, 16.563], [1.668, 5.991, 7.703], [6.056, 7.72, 12.872], [1.436, 3.488, 6.403], [3.204, 7.179, 13.891], [3.169, -0.058, 13.45], [7.749, 8.847, 8.963], [3.288, 5.395, 11.181], [4.962, 1.333, 10.423], [1.563, 7.137, 11.789], [9.06, 3.06, 6.749], [9.16, 4.525, 7.393], [2.323, 1.757, 8.62], [10.125, 3.925, 11.32], [3.633, 4.596, 12.555], [1.894, 6.031, 10.666], [2.502, 4.258, 5.39], [5.231, 5.897, 5.612], [8.812, 7.847, 9.715], [9.018, 4.8, 12.062], [0.892, 1.212, 9.141], [1.892, 6.64, 9.182], [6.68, 8.286, 11.51], [0.455, 1.548, 13.216], [6.396, 6.218, 6.756], [2.127, 8.1, 12.959], [6.425, 4.864, 7.694], [9.197, 1.808, 7.782], [8.81, 4.457, 16.424], [5.918, 7.503, 7.612], [6.14, 3.351, 7.116], [2.119, 2.193, 7.067], [5.834, 2.175, 8.186], [3.013, 2.895, 9.585], [3.899, 4.96, 6.04], [0.707, 0.014, 16.95], [10.445, 3.09, 5.809], [4.702, 3.563, 6.367], [6.128, 1.133, 15.626], [3.827, 3.03, 12.11], [0.737, 4.958, 10.778], [0.376, 2.818, 12.23], [2.2, 8.205, 18.053], [4.359, 2.868, 10.536], [9.778, 0.487, 12.742], [8.993, 0.695, 10.202], [7.493, 2.953, 6.234], [3.024, 9.263, 12.323], [7.739, 7.136, 10.915], [9.954, 8.353, 10.634], [2.421, 4.777, 13.675], [9.209, 6.753, 8.6], [0.376, 6.528, 6.782], [5.028, 0.92, 8.851], [3.282, 9.785, 14.886], [9.854, 1.72, 9.265], [5.696, 10.062, 8.351], [9.309, 6.097, 7.152], [1.32, 4.409, 7.763], [2.594, 5.934, 14.811], [7.13, 10.133, 22.441], [2.055, 3.62, 20.621], [1.876, 2.398, 24.207], [5.38, 3.769, 22.732], [8.779, 6.282, 19.96], [1.825, 3.835, 16.425], [3.632, 6.353, 23.834], [2.195, 6.386, 20.139], [1.88, 3.768, 22.734], [0.671, 2.002, 16.646], [8.879, 9.02, 22.734], [1.861, 1.754, 18.567], [5.382, 5.208, 24.258], [0.424, 2.387, 20.089], [0.2, 7.278, 20.054], [7.128, 7.608, 22.25], [0.132, 6.354, 23.834], [0.127, 7.606, 22.25], [8.88, 7.649, 24.208], [5.38, 8.725, 20.657], [8.615, 9.9, 18.816], [5.382, 10.458, 24.257], [2.295, 6.232, 17.738], [1.659, 8.816, 20.58], [7.352, 3.802, 18.605], [8.97, 3.363, 20.546], [1.877, 7.648, 24.21], [6.979, 5.719, 14.833], [1.879, 9.018, 22.736], [7.132, 6.354, 23.834], [3.624, 7.606, 22.251], [10.306, 3.197, 18.297], [0.13, 1.105, 23.832], [0.13, 10.132, 22.444], [3.865, 5.108, 20.151], [4.4, 2.926, 14.603], [2.819, 1.542, 16.209], [10.273, 8.638, 18.653], [0.126, 2.356, 22.248], [3.381, 4.424, 18.336], [1.502, 6.48, 15.842], [9.126, 4.807, 18.52], [6.937, 7.36, 20.261], [8.88, 10.458, 24.258], [3.623, 2.356, 22.248], [5.395, 6.756, 14.476], [0.132, 4.884, 22.445], [1.88, 10.457, 24.258], [1.949, 0.892, 20.754], [5.377, 2.399, 24.203], [5.528, 6.056, 20.668], [3.566, 8.162, 19.923], [1.883, 5.206, 24.259], [3.63, 1.105, 23.832], [8.877, 2.399, 24.204], [3.63, 4.883, 22.444], [5.378, 7.649, 24.206], [8.88, 3.77, 22.732], [8.566, 8.885, 20.584], [7.131, 1.106, 23.831], [3.629, 10.132, 22.444], [6.869, 8.496, 18.528], [3.518, 10.073, 19.021], [5.379, 9.02, 22.733], [7.013, 2.515, 20.113], [7.125, 2.358, 22.247], [5.205, 3.517, 20.552], [1.36, 10.081, 18.799], [8.881, 5.208, 24.258], [7.468, 1.129, 18.754], [7.131, 4.885, 22.442], [4.151, 6.727, 18.668], [4.642, 1.953, 18.148], [4.429, 10.209, 16.64], [4.673, 0.567, 13.088], [7.944, 6.639, 17.099], [0.826, 8.45, 13.783], [5.882, 3.73, 16.598], [0.252, 2.002, 14.739], [9.795, 7.109, 12.554], [7.348, 2.542, 16.665], [8.406, 9.265, 16.784], [7.241, 3.062, 14.395], [5.453, 1.022, 20.548], [6.886, 5.069, 11.548], [3.908, 5.654, 15.766], [0.373, 5.937, 18.454], [10.118, 0.595, 19.533], [5.876, 2.041, 13.571], [7.404, 1.54, 12.239], [3.685, 1.528, 20.018], [9.368, 6.756, 14.859], [3.712, 3.215, 16.607], [5.041, 5.151, 13.129], [0.144, 8.477, 15.9], [5.973, 8.129, 15.983]]}, "run_times": ["melt and quench of 2 cells with the learned potential PET-MAD, 64 runs (168 atoms): 3,967 to 7,503 s each on 4 vCPUs (AMD EPYC).", "r²SCAN relaxation, 128 runs (168 atoms): 435 to 2,648 s each on 16 vCPUs (AMD EPYC, Intel Xeon).", "HSE06 single point, 4 runs (168 atoms): 721 to 2,052 s each on 16 vCPUs (AMD EPYC, Intel Xeon)."]}